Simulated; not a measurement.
{"formula": "LaSbS2Br2", "space_group": "P2_1/c", "property": "relaxed structure and ground state", "method": {"name": "r²SCAN+D4", "program": "dft", "in_general": "The crystal is relaxed with density functional theory in a plane-wave PAW code, using r²SCAN+D4, with spin. That is r²SCAN, a meta-GGA functional, with the D4 correction for dispersion forces. DFT starts from a learned potential's guess (PET-MAD or PET-OMat) where that lies near the starting structure, and from the starting structure too where the guess goes far. A few collinear magnetic orders are tried wherever a moment survives, and the relaxation keeps the starting symmetry unless such an order lowers it. All this is at 0 K, for perfectly ordered crystals, without zero-point energy, spin–orbit coupling or a Hubbard U. D4 adds an attraction between pairs of atoms, whose strength goes by their elements, their numbers of neighbours and their estimated charges, and a term for triples. For many elements the pairs' strength can change abruptly with the number of neighbours, which put steps of up to 40 meV per atom in the energies of their measured crystals as we scaled the cells. Such steps turned up with Be, Na, Mg, K, Ca, Cr, Mn, Fe, Co, Ni, Rb, Sr, Tc, Ru, Pd, In, Sn, Cs, Ba, Eu, Re, Os, Tl and Pb, though seldom with some of them. Smaller ones, of up to about 7 meV per atom, also turned up with some of the other elements, most often Mo and W."}, "values": {"volume_Å3_per_atom": 28.63, "density_g_per_cm3": 4.69, "formation_energy_eV_per_atom": -1.531, "band_gap_eV": 2.49, "least_direct_gap_eV": 2.53, "magnetic_order": "none"}, "structure": {"cell": {"a": 8.798, "b": 9.263, "c": 17.398, "beta": 104.3}, "sites": [["La", "4e", 0.113, 0.1322, 0.2361], ["La", "4e", 0.3774, 0.6259, 0.2557], ["Sb", "4e", 0.2268, 0.6597, 0.9449], ["Sb", "4e", 0.2314, 0.0447, 0.9547], ["S", "4e", 0.0277, 0.6499, 0.4479], ["S", "4e", 0.1609, 0.6687, 0.8018], ["S", "4e", 0.1638, 0.068, 0.8115], ["S", "4e", 0.4257, 0.6484, 0.4477], ["Br", "4e", 0.0546, 0.6199, 0.1275], ["Br", "4e", 0.3378, 0.5638, 0.6584], ["Br", "4e", 0.3424, 0.1785, 0.6659], ["Br", "4e", 0.4222, 0.1231, 0.3674]], "relaxed_in": "r²SCAN+D4", "starting_structure": "a measured one from the Crystallography Open Database", "before_relaxation": {"space_group": "P2_1/c", "cell": {"a": 8.785, "b": 9.236, "c": 17.372, "beta": 104.09}, "sites": [["La", "4e", 0.1139, 0.1351, 0.2366], ["La", "4e", 0.3776, 0.6301, 0.2555], ["Sb", "4e", 0.2269, 0.6602, 0.946], ["Sb", "4e", 0.2304, 0.0446, 0.9536], ["S", "4e", 0.027, 0.6493, 0.4481], ["S", "4e", 0.1606, 0.666, 0.804], ["S", "4e", 0.1632, 0.0655, 0.8117], ["S", "4e", 0.4266, 0.6484, 0.448], ["Br", "4e", 0.0549, 0.6247, 0.1274], ["Br", "4e", 0.3385, 0.5607, 0.6593], ["Br", "4e", 0.3421, 0.1756, 0.6652], ["Br", "4e", 0.4224, 0.1276, 0.3679]]}}, "measured": ["Measured at an unlisted temperature: a = 8.785 Å, b = 9.236 Å, c = 17.372 Å and β = 104.09° (Gout et al., Journal of Solid State Chemistry 158, 218, 2001; COD 1526152). The relaxed volume is 0.5% larger. In the measured cell, the relaxed fractional coordinates put every atom within 0.05 Å of its measured place."], "notes_on_the_results": {"notes": ["Relaxed LaSbS₂Br₂: space group P2_1/c, 48 atoms in the primitive cell, 28.63 Å³ per atom, 4.69 g/cm³", "Neighbours: La1 has 5 S at 2.98 to 3.14 Å and 4 Br (2 at 3.09, 1 at 3.14 and 1 at 3.22 Å). La2 has 3 S (1 at 2.93, 1 at 2.94 and 1 at 3.27 Å) and 6 Br at 3.09 to 3.31 Å [LaS₃Br₆ tricapped trigonal prism]. Sb1 has 3 S (1 at 2.41, 1 at 2.49 and 1 at 2.50 Å) [SbS₃ trigonal pyramid]. Sb2 has 5 S (3 at 2.42 to 2.52 and 2 at 3.22 to 3.31 Å) [SbS₃ trigonal pyramid]. S1 has 3 Sb (1 at 2.50, 1 at 2.52 and 1 at 3.31 Å, the nearest two 91° apart) and 1 La at 3.14 Å. S2 and S3 have 1 Sb at 2.41 to 2.42 Å and 3 La at 2.93 to 3.06 Å. S4 has 3 Sb (1 at 2.49, 1 at 2.50 and 1 at 3.22 Å, the nearest two 91° apart) and 1 La at 3.27 Å. Br1 and Br4 have 2 La at 3.09 to 3.15 Å (88 to 92° apart). Br2 has 3 La (1 at 3.12, 1 at 3.22 and 1 at 3.31 Å). Br3 has 3 La (1 at 3.09, 1 at 3.14 and 1 at 3.20 Å). The shortest Sb–Sb distance is 3.57 Å and Sb–Br 3.58 Å.", "The strongest bonds, judged by their lengths, form layers, and the shortest contact between those is Sb–S at 3.22 Å.", "Formation energy: −1.531 eV per atom, from double hcp La (space group P6_3/mmc), rhombohedral Sb (space group R-3m), orthorhombic S₈ (space group Fddd) and solid Br₂ (space group Cmce).", "Magnetism: no moments survive from a start with parallel spins.", "Band gap (r²SCAN+D4): 2.49 eV, indirect, from a point near k = (0.5, 0.25, 0) to a point near k = (0.25, 0, −0.55). At their nearest, the two edges' k-points lie 0.27 Å⁻¹ apart. The least direct gap is 2.53 eV, at a point near k = (0.36, 0, −0.64). Here k is in the reciprocal axes of the conventional cell."]}, "run_times": {"this_calculation": ["The learned potential PET-MAD, first guess at the structure, which DFT may not use (48 atoms): 16 s on 4 vCPUs (AMD EPYC).", "r²SCAN+D4 single point (48 atoms, 12 k-points, spin-polarised): 43 s on 16 vCPUs (Intel Xeon).", "r²SCAN+D4 relaxation, 2 runs (48 atoms): 34 s (36 k-points, 2 steps) and 54 s (12 k-points, 7 steps) on 16 vCPUs.", "r²SCAN+D4 single point with band energies, 2 runs (48 atoms, 12 k-points): 42 s (bands at 38 k-points) and 94 s (bands at 37 k-points) on 16 vCPUs.", "Together these used 72 vCPU-minutes."]}}